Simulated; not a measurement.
{"formula": "LiNbO3", "space_group": "R-3c", "property": "orbital make-up of the electronic states", "method": {"name": "r²SCAN, with Löwdin's projections of the states", "program": "our DFT code", "known_error": "In our tests on 61 crystals, our DFT code and VASP agreed within 0.05 eV on a centre and 1 point on a share nine times in ten, but another choice of orbitals often changes a share by 10 to 60% of itself, and typically moves a centre by 0.1 eV, or by 0.3 for an early metal's d and 0.7 for a metal's p."}, "notes": ["Our DFT code projects the states on free atoms' orbitals, made orthogonal by Löwdin's method, and our own script averages over energy, so counts and shares are approximate.", "A shell's centre is the mean energy of the middle 80% of its filled states, over all its element's atoms, and its marks are the means around their 10% and 90% points. Its count includes its share of the bonds, so a formally empty shell has one too.", "What a shell has below the lowest energy that is counted, as in the 2s bands of N, O and F, is left out, so its count can be short.", "Energies are from the valence-band top, and states are counted down to −12 eV. A shell may have gaps between its marks, so its centre is a mean and needn't be a level. Weight in a distant band can pull a mark far out, and the centre too.", "The shares of the highest filled and the lowest empty state are means over any states that are degenerate with them. Those within 0.3 eV can differ, since a flatter band nearby can outweigh that state.", "The rest of the states lies in shells that aren't named, such as most elements' outer s, or in no orbital, as between the atoms. Most metals' empty p shells aren't projected on, so their neighbours' counts and shares take in part of that weight.", "The remaining notes are on the crystal's structure and ground state.", "The gap in r²SCAN is typically 20 to 30% too narrow, by our tests."], "structure": {"cell": {"a": 5.185, "c": 13.689}, "sites": [["Li", "6a", 0, 0, 0.25], ["Nb", "6b", 0, 0, 0], ["O", "18e", 0.3785, 0, 0.25]], "relaxed_in": "r²SCAN", "starting_structure": "a calculated one from the Materials Project"}, "values": {"filled_shells": {"Nb 4d": {"electrons_per_atom": 2.5, "centre_eV": -3.44, "lower_mark_eV": -4.8, "upper_mark_eV": -1.5}, "O 2p": {"electrons_per_atom": 4.9, "centre_eV": -1.92, "lower_mark_eV": -4.2, "upper_mark_eV": -0.3}}, "shares_within_0.3_eV_of_the_valence_band_top_percent": {"O 2p": 97, "Nb 4d": 1, "the rest": 2}, "shares_within_0.3_eV_of_the_conduction_band_bottom_percent": {"Nb 4d": 94, "O 2p": 5, "the rest": 1}, "shares_of_the_highest_filled_state_percent": {"O 2p": 98, "Nb 4d": 1, "the rest": 1}, "shares_of_the_lowest_empty_state_percent": {"Nb 4d": 99}}, "ground_state": {"method": "r²SCAN", "program": "our DFT code", "energy_above_hull_meV_per_atom": 32, "magnetic_order": "none"}, "notes_on_the_results": {"notes": ["The remaining notes are on the crystal's structure and ground state.", "The crystal lies 32 meV per atom above another structure of this formula, a measured one (COD 2101175) in space group R3c."]}, "run_times": {"this_property": ["Our DFT code, r²SCAN single point with density of states (10 atoms, 6×6×6 k-mesh, 13×13×13 k-mesh for the density of states): 5 s on 16 vCPUs (AMD EPYC)."]}}